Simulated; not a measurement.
{"formula": "Hf6N5", "space_group": "C2/m", "property": "electric field gradients and quadrupole couplings", "method": {"name": "r²SCAN", "program": "dft", "known_error": "In our tests on 74 crystals, 83 quadrupole couplings of various elements lay typically 10% from the measured ones, and within 25% four times in five, though small ones can be far off."}, "notes": ["The gradients are for atoms at rest. Vzz is the tensor's principal value of largest size. A coupling is the size of eQVzz/h, for the isotope's tabulated quadrupole moment Q (Stone, IAEA, INDC(NDS)-0833, 2021). A site's number counts its element's sites in the structure's order.", "Spin–orbit coupling is left out, which can move the gradients at and beside Hf. In our tests it moved some heavy elements' by next to nothing, and Bi's in Bi₂Se₃ by over half."], "caution": "Some of these results are doubtful; see the notes after them.", "structure": {"cell": {"a": 5.546, "b": 9.589, "c": 5.539, "beta": 109.67}, "sites": [["Hf", "4i", 0.2456, 0, 0.7535], ["Hf", "8j", 0.2481, 0.1703, 0.2484], ["N", "2a", 0, 0, 0], ["N", "4g", 0, 0.332, 0], ["N", "4h", 0, 0.1642, 0.5]], "relaxed_in": "r²SCAN", "starting_structure": "a calculated one, made by putting other elements into a structure from the Materials Project or the Crystallography Open Database and relaxing it with the learned potential PET-OMat"}, "values": {"sites": {"Hf1": {"Vzz_1e21_V_per_m2": 4.86, "asymmetry": 0.03, "isotope": "177Hf", "quadrupole_coupling_size_MHz": 396, "highest_NQR_line_MHz": 84.8}, "Hf2": {"Vzz_1e21_V_per_m2": 1.04, "asymmetry": 0.26, "isotope": "177Hf", "quadrupole_coupling_size_MHz": 84.4, "highest_NQR_line_MHz": 18.0}, "N1": {"Vzz_1e21_V_per_m2": 0.75, "asymmetry": 0.29, "Vzz_axis": "towards a neighbouring Hf", "isotope": "14N", "quadrupole_coupling_size_MHz": 0.373, "highest_NQR_line_MHz": 0.307}, "N2": {"Vzz_1e21_V_per_m2": 0.33, "asymmetry": 0.34, "Vzz_axis": "at 45° to its shortest bond (to Hf)", "isotope": "14N", "quadrupole_coupling_size_MHz": 0.165, "highest_NQR_line_MHz": 0.138}, "N3": {"Vzz_1e21_V_per_m2": 0.39, "asymmetry": 0.33, "Vzz_axis": "towards a neighbouring Hf", "isotope": "14N", "quadrupole_coupling_size_MHz": 0.191, "highest_NQR_line_MHz": 0.159}}}, "ground_state": {"method": "r²SCAN", "program": "dft", "energy_above_hull_meV_per_atom": 39, "magnetic_order": "none"}, "notes_on_the_results": {"notes": ["At N3, a coarser mesh of k-points changes the gradient by 6%.", "By Löwdin's projections, N1's p orbital along the axis of Vzz holds 1.38 electrons, and the two across it 1.42 each on average; N2's p orbital along the axis of Vzz holds 1.39 electrons, and the two across it 1.41 each on average; N3's p orbital along the axis of Vzz holds 1.40 electrons, and the two across it 1.42 each on average. These counts move charge from anions to cations, so they compare only between sites with like neighbours, and to about 0.03 electron. In our tests an imbalance of under 0.2 electron followed the gradient poorly.", "At Hf1 and Hf2, a coarser mesh of k-points may change the gradient by up to a quarter, or by 0.04 × 10²¹ V/m² where it is small."]}, "run_times": {"this_property": ["r²SCAN single point with electric field gradients, 2 runs (11 atoms): 12 s (9×9×9 k-mesh) and 29 s (1,584 k-points) on 16 vCPUs (AMD EPYC).", "r²SCAN single point (11 atoms, 9×9×9 k-mesh): 19 s on 16 vCPUs (AMD EPYC).", "Together these used 16 vCPU-minutes."]}}